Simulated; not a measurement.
{"material": "amorphous Hf₂P₂O₉ on GaN", "family": "amorphous insulators on GaN and silicon carbide", "design": {"channel": "GaN", "host": "P", "guest": "Hf", "share": 0.5, "nitrogen": 0}, "what": "one periodic stack of amorphous Hf₂P₂O₉ and GaN(0001), with two interfaces", "formula": "Ga120Hf16H18N120O81P16", "method": "Quenched from the melt with the learned potential PET-MAD, and partly relaxed in r²SCAN with the channel's inner planes held. The barriers use this stack's line-up, HSE06 edges for the channel, and dielectric-dependent PBE0 edges for the vibrating glass. The channel is two mirrored halves, whose backs are capped with hydrogen and face each other across a gap.", "check_against_measurements": {"summary": "Barriers for holes were compared with 18 photoemission values from three groups, mostly of simple oxides on GaN. A change of insulator within one group's values was 0.63 eV off, against 1.03 eV for predicting no change, but among the metal oxides alone it was hardly better than predicting no change. Barriers for electrons failed the same check (1.6 eV off, no better than no change), and oxynitrides, the interface's own dipole and the other properties are unchecked.", "properties": {"barrier for holes": {"bar": "missed, with an error in a change of 0.63 eV, where 0.5 was allowed and predicting no change gives 1.03", "least_change_taken_as_resolved": "0.65 eV"}}, "failed": {"barrier for electrons": "an error in a change of 1.63 eV, against a bar of 0.50 and 1.60 for predicting no change"}}, "known_limit": "Against 12 measured cases on GaN and SiC, ten of this method's conduction edges were within about 0.8 eV, as often high as low. MgO's was about 3 eV too low, and that of an oxide of Al and Ti 1.5 eV too high. So a change in the barrier for electrons between insulators was no better than predicting none.", "caveats": ["By our own rule, a cell is partly crystallised if its cations' strongest Bragg peak is over half a perfect crystal's. Glassy ones have 0.15 to 0.4 of it, and some lie between.", "The hybrid's gaps of these glasses can miss those of real films by about 2 eV either way. Silica's is 9.9 eV against a measured 8.9 (Afanas'ev and Stesmans, 2000), and MgO's barriers on GaN are 2.3 eV for holes and 0.1 for electrons, against a measured 1.2 and 2.8 (Supardan and colleagues, 2019)."], "against_photoemission": "This very pair wasn't compared. In the check's HfO₂ on GaN, the barrier for holes is 0.31 eV above the median of 2 series of measurements (whose values span 1.3 eV). This design may miss by another amount.", "quench_ps": 13.8, "partly_crystallised": false, "strongest_bragg_peak_of_the_cations": 0.295, "barriers_ev": {"electrons": 3.831, "holes": 1.336}, "r2scan_gap_at_one_k_point_ev": 1.652, "largest_force_left_ev_angstrom": 0.087, "structure_from_learned_potential": {"lattice_angstrom": [[9.567, 5.524, 0.0], [-9.567, 5.524, 0.0], [0.0, 0.0, 46.07]], "sites_fractional": [["Ga", 0.9959, 0.4987, 0.6043], ["Ga", 0.1629, 0.8338, 0.6068], ["Ga", 0.9986, 0.0055, 0.609], ["Ga", 0.1605, 0.3366, 0.6121], ["Ga", 0.3316, 0.6644, 0.6055], ["Ga", 0.3387, 0.1681, 0.6101], ["Ga", 0.4951, 0.4966, 0.6044], ["Ga", 0.6573, 0.8271, 0.6097], ["Ga", 0.5004, 0.9983, 0.6099], ["Ga", 0.6646, 0.3359, 0.6077], ["Ga", 0.832, 0.6686, 0.6072], ["Ga", 0.8257, 0.1627, 0.6121], ["N", 0.1663, 0.6675, 0.5937], ["N", 0.333, 0.9986, 0.5959], ["N", 0.1722, 0.1735, 0.5969], ["N", 0.3245, 0.4944, 0.5935], ["N", 0.4968, 0.8309, 0.5941], ["N", 0.498, 0.332, 0.5936], ["N", 0.6654, 0.6665, 0.5946], ["N", 0.8236, 0.9958, 0.5964], ["N", 0.6652, 0.1684, 0.5957], ["N", 0.8296, 0.5012, 0.5936], ["N", 0.9975, 0.8384, 0.5944], ["N", 0.9923, 0.3276, 0.5955], ["Ga", 0.1673, 0.6674, 0.5515], ["Ga", 0.3341, 0.0004, 0.553], ["Ga", 0.1685, 0.1686, 0.5537], ["Ga", 0.3307, 0.4981, 0.5518], ["Ga", 0.5005, 0.8337, 0.5522], ["Ga", 0.4995, 0.3322, 0.5518], ["Ga", 0.6672, 0.6678, 0.5521], ["Ga", 0.8315, 0.9995, 0.5535], ["Ga", 0.6673, 0.1668, 0.5532], ["Ga", 0.8319, 0.4998, 0.5517], ["Ga", 0.9996, 0.8347, 0.5522], ["Ga", 0.9991, 0.3309, 0.5529], ["N", 0.0, 0.5, 0.5387], ["N", 0.1667, 0.8333, 0.5387], ["N", 0.0, 0.0, 0.5387], ["N", 0.1667, 0.3333, 0.5387], ["N", 0.3333, 0.6667, 0.5387], ["N", 0.3333, 0.1667, 0.5387], ["N", 0.5, 0.5, 0.5387], ["N", 0.6667, 0.8333, 0.5387], ["N", 0.5, 0.0, 0.5387], ["N", 0.6667, 0.3333, 0.5387], ["N", 0.8333, 0.6667, 0.5387], ["N", 0.8333, 0.1667, 0.5387], ["Ga", 0.0, 0.5, 0.4963], ["Ga", 0.1667, 0.8333, 0.4963], ["Ga", 0.0, 0.0, 0.4963], ["Ga", 0.1667, 0.3333, 0.4963], ["Ga", 0.3333, 0.6667, 0.4963], ["Ga", 0.3333, 0.1667, 0.4963], ["Ga", 0.5, 0.5, 0.4963], ["Ga", 0.6667, 0.8333, 0.4963], ["Ga", 0.5, 0.0, 0.4963], ["Ga", 0.6667, 0.3333, 0.4963], ["Ga", 0.8333, 0.6667, 0.4963], ["Ga", 0.8333, 0.1667, 0.4963], ["N", 0.1667, 0.6667, 0.4824], ["N", 0.3333, 1.0, 0.4824], ["N", 0.1667, 0.1667, 0.4824], ["N", 0.3333, 0.5, 0.4824], ["N", 0.5, 0.8333, 0.4824], ["N", 0.5, 0.3333, 0.4824], ["N", 0.6667, 0.6667, 0.4824], ["N", 0.8333, 1.0, 0.4824], ["N", 0.6667, 0.1667, 0.4824], ["N", 0.8333, 0.5, 0.4824], ["N", 0.0, 0.8333, 0.4824], ["N", 1.0, 0.3333, 0.4824], ["Ga", 0.1667, 0.6667, 0.4399], ["Ga", 0.3333, 1.0, 0.4399], ["Ga", 0.1667, 0.1667, 0.4399], ["Ga", 0.3333, 0.5, 0.4399], ["Ga", 0.5, 0.8333, 0.4399], ["Ga", 0.5, 0.3333, 0.4399], ["Ga", 0.6667, 0.6667, 0.4399], ["Ga", 0.8333, 1.0, 0.4399], ["Ga", 0.6667, 0.1667, 0.4399], ["Ga", 0.8333, 0.5, 0.4399], ["Ga", 0.0, 0.8333, 0.4399], ["Ga", 1.0, 0.3333, 0.4399], ["N", 0.0, 0.5, 0.426], ["N", 0.1667, 0.8333, 0.426], ["N", 0.0, 0.0, 0.426], ["N", 0.1667, 0.3333, 0.426], ["N", 0.3333, 0.6667, 0.426], ["N", 0.3333, 0.1667, 0.426], ["N", 0.5, 0.5, 0.426], ["N", 0.6667, 0.8333, 0.426], ["N", 0.5, 0.0, 0.426], ["N", 0.6667, 0.3333, 0.426], ["N", 0.8333, 0.6667, 0.426], ["N", 0.8333, 0.1667, 0.426], ["Ga", 0.0, 0.5, 0.3835], ["Ga", 0.1667, 0.8333, 0.3835], ["Ga", 0.0, 0.0, 0.3835], ["Ga", 0.1667, 0.3333, 0.3835], ["Ga", 0.3333, 0.6667, 0.3835], ["Ga", 0.3333, 0.1667, 0.3835], ["Ga", 0.5, 0.5, 0.3835], ["Ga", 0.6667, 0.8333, 0.3835], ["Ga", 0.5, 0.0, 0.3835], ["Ga", 0.6667, 0.3333, 0.3835], ["Ga", 0.8333, 0.6667, 0.3835], ["Ga", 0.8333, 0.1667, 0.3835], ["N", 0.1667, 0.6667, 0.3696], ["N", 0.3333, 1.0, 0.3696], ["N", 0.1667, 0.1667, 0.3696], ["N", 0.3333, 0.5, 0.3696], ["N", 0.5, 0.8333, 0.3696], ["N", 0.5, 0.3333, 0.3696], ["N", 0.6667, 0.6667, 0.3696], ["N", 0.8333, 1.0, 0.3696], ["N", 0.6667, 0.1667, 0.3696], ["N", 0.8333, 0.5, 0.3696], ["N", 0.0, 0.8333, 0.3696], ["N", 1.0, 0.3333, 0.3696], ["H", 0.3333, 1.0, 0.3475], ["H", 0.1667, 0.1667, 0.3475], ["H", 0.3333, 0.5, 0.3475], ["H", 0.5, 0.8333, 0.3475], ["H", 0.6667, 0.6667, 0.3475], ["H", 0.6667, 0.1667, 0.3475], ["H", 0.8333, 0.5, 0.3475], ["H", 0.0, 0.8333, 0.3475], ["H", 1.0, 0.3333, 0.3475], ["Ga", 0.0069, 0.5068, 0.9981], ["Ga", 0.1644, 0.8333, 0.9999], ["Ga", 0.9949, 0.9964, 0.999], ["Ga", 0.1738, 0.3391, 0.9995], ["Ga", 0.3358, 0.6738, 0.0007], ["Ga", 0.3298, 0.1649, 0.0015], ["Ga", 0.5016, 0.5011, 0.0024], ["Ga", 0.6631, 0.833, 0.0003], ["Ga", 0.4975, 0.0028, 0.9994], ["Ga", 0.6698, 0.3351, 0.0021], ["Ga", 0.8374, 0.669, 0.0019], ["Ga", 0.8475, 0.1724, 0.9994], ["N", 0.1704, 0.6699, 0.0147], ["N", 0.3319, 0.0006, 0.0143], ["N", 0.1607, 0.1655, 0.0135], ["N", 0.3376, 0.5073, 0.0141], ["N", 0.5014, 0.84, 0.0143], ["N", 0.4985, 0.3309, 0.0148], ["N", 0.6687, 0.6703, 0.0147], ["N", 0.8306, 0.9994, 0.0133], ["N", 0.6733, 0.1674, 0.0117], ["N", 0.8385, 0.5017, 0.0146], ["N", 0.9986, 0.8368, 0.0145], ["N", 0.0077, 0.3403, 0.0135], ["Ga", 0.1669, 0.6668, 0.0563], ["Ga", 0.3328, 0.9994, 0.0564], ["Ga", 0.1651, 0.1663, 0.0561], ["Ga", 0.3335, 0.5011, 0.0565], ["Ga", 0.5001, 0.8342, 0.0565], ["Ga", 0.4995, 0.3327, 0.057], ["Ga", 0.6674, 0.6677, 0.0567], ["Ga", 0.8331, 0.9998, 0.056], ["Ga", 0.6678, 0.1661, 0.0557], ["Ga", 0.8353, 0.5006, 0.0566], ["Ga", 0.0002, 0.8343, 0.0565], ["Ga", 0.0014, 0.3351, 0.0559], ["N", 0.0, 0.5, 0.0703], ["N", 0.1667, 0.8333, 0.0703], ["N", 0.0, 0.0, 0.0703], ["N", 0.1667, 0.3333, 0.0703], ["N", 0.3333, 0.6667, 0.0703], ["N", 0.3333, 0.1667, 0.0703], ["N", 0.5, 0.5, 0.0703], ["N", 0.6667, 0.8333, 0.0703], ["N", 0.5, 0.0, 0.0703], ["N", 0.6667, 0.3333, 0.0703], ["N", 0.8333, 0.6667, 0.0703], ["N", 0.8333, 0.1667, 0.0703], ["Ga", 0.0, 0.5, 0.1127], ["Ga", 0.1667, 0.8333, 0.1127], ["Ga", 0.0, 0.0, 0.1127], ["Ga", 0.1667, 0.3333, 0.1127], ["Ga", 0.3333, 0.6667, 0.1127], ["Ga", 0.3333, 0.1667, 0.1127], ["Ga", 0.5, 0.5, 0.1127], ["Ga", 0.6667, 0.8333, 0.1127], ["Ga", 0.5, 0.0, 0.1127], ["Ga", 0.6667, 0.3333, 0.1127], ["Ga", 0.8333, 0.6667, 0.1127], ["Ga", 0.8333, 0.1667, 0.1127], ["N", 0.1667, 0.6667, 0.1266], ["N", 0.3333, 1.0, 0.1266], ["N", 0.1667, 0.1667, 0.1266], ["N", 0.3333, 0.5, 0.1266], ["N", 0.5, 0.8333, 0.1266], ["N", 0.5, 0.3333, 0.1266], ["N", 0.6667, 0.6667, 0.1266], ["N", 0.8333, 1.0, 0.1266], ["N", 0.6667, 0.1667, 0.1266], ["N", 0.8333, 0.5, 0.1266], ["N", 0.0, 0.8333, 0.1266], ["N", 1.0, 0.3333, 0.1266], ["Ga", 0.1667, 0.6667, 0.1691], ["Ga", 0.3333, 1.0, 0.1691], ["Ga", 0.1667, 0.1667, 0.1691], ["Ga", 0.3333, 0.5, 0.1691], ["Ga", 0.5, 0.8333, 0.1691], ["Ga", 0.5, 0.3333, 0.1691], ["Ga", 0.6667, 0.6667, 0.1691], ["Ga", 0.8333, 1.0, 0.1691], ["Ga", 0.6667, 0.1667, 0.1691], ["Ga", 0.8333, 0.5, 0.1691], ["Ga", 0.0, 0.8333, 0.1691], ["Ga", 1.0, 0.3333, 0.1691], ["N", 0.0, 0.5, 0.183], ["N", 0.1667, 0.8333, 0.183], ["N", 0.0, 0.0, 0.183], ["N", 0.1667, 0.3333, 0.183], ["N", 0.3333, 0.6667, 0.183], ["N", 0.3333, 0.1667, 0.183], ["N", 0.5, 0.5, 0.183], ["N", 0.6667, 0.8333, 0.183], ["N", 0.5, 0.0, 0.183], ["N", 0.6667, 0.3333, 0.183], ["N", 0.8333, 0.6667, 0.183], ["N", 0.8333, 0.1667, 0.183], ["Ga", 0.0, 0.5, 0.2255], ["Ga", 0.1667, 0.8333, 0.2255], ["Ga", 0.0, 0.0, 0.2255], ["Ga", 0.1667, 0.3333, 0.2255], ["Ga", 0.3333, 0.6667, 0.2255], ["Ga", 0.3333, 0.1667, 0.2255], ["Ga", 0.5, 0.5, 0.2255], ["Ga", 0.6667, 0.8333, 0.2255], ["Ga", 0.5, 0.0, 0.2255], ["Ga", 0.6667, 0.3333, 0.2255], ["Ga", 0.8333, 0.6667, 0.2255], ["Ga", 0.8333, 0.1667, 0.2255], ["N", 0.1667, 0.6667, 0.2394], ["N", 0.3333, 1.0, 0.2394], ["N", 0.1667, 0.1667, 0.2394], ["N", 0.3333, 0.5, 0.2394], ["N", 0.5, 0.8333, 0.2394], ["N", 0.5, 0.3333, 0.2394], ["N", 0.6667, 0.6667, 0.2394], ["N", 0.8333, 1.0, 0.2394], ["N", 0.6667, 0.1667, 0.2394], ["N", 0.8333, 0.5, 0.2394], ["N", 0.0, 0.8333, 0.2394], ["N", 1.0, 0.3333, 0.2394], ["H", 0.3333, 1.0, 0.2615], ["H", 0.1667, 0.1667, 0.2615], ["H", 0.3333, 0.5, 0.2615], ["H", 0.5, 0.8333, 0.2615], ["H", 0.6667, 0.6667, 0.2615], ["H", 0.6667, 0.1667, 0.2615], ["H", 0.8333, 0.5, 0.2615], ["H", 0.0, 0.8333, 0.2615], ["H", 1.0, 0.3333, 0.2615], ["O", 0.0783, 0.4335, 0.7091], ["O", 0.935, 0.0444, 0.8503], ["Hf", 0.1516, 0.5083, 0.7511], ["Hf", 0.2781, 0.0492, 0.8359], ["O", 0.5221, 0.4409, 0.8627], ["Hf", 0.2779, 0.7255, 0.8173], ["O", 0.9452, 0.9757, 0.9581], ["O", 0.2809, 0.6121, 0.8481], ["O", 0.2221, 0.8339, 0.7828], ["O", 0.9086, 0.0529, 0.7946], ["O", 0.0673, 0.1396, 0.7469], ["P", 0.626, 0.5959, 0.8563], ["O", 0.2183, 0.6168, 0.9069], ["O", 0.013, 0.6417, 0.6887], ["O", 0.8242, 0.16, 0.6529], ["O", 0.4735, 0.0276, 0.9603], ["O", 0.0018, 0.057, 0.646], ["O", 0.4921, 0.35, 0.6877], ["O", 0.4821, 0.6573, 0.9198], ["P", 0.7838, 0.5335, 0.895], ["O", 0.1712, 0.5411, 0.7942], ["O", 0.2991, 0.1552, 0.9617], ["O", 0.3813, 0.3145, 0.9193], ["O", 0.3988, 0.1669, 0.6484], ["O", 0.107, 0.0388, 0.8166], ["Hf", 0.9997, 0.1757, 0.6755], ["O", 0.5436, 0.5024, 0.9632], ["Hf", 0.5808, 0.2009, 0.8059], ["Hf", 0.8838, 0.1268, 0.755], ["P", 0.0072, 0.0957, 0.8204], ["O", 0.938, 0.1962, 0.9619], ["O", 0.3705, 0.938, 0.7241], ["O", 0.8074, 0.6339, 0.962], ["Hf", 0.3332, 0.5656, 0.8848], ["O", 0.6521, 0.3561, 0.6473], ["O", 0.8602, 0.6678, 0.6477], ["O", 0.2883, 0.7327, 0.6911], ["O", 0.4466, 0.5912, 0.6904], ["P", 0.618, 0.401, 0.7621], ["P", 0.2766, 0.2585, 0.9436], ["O", 0.5394, 0.8777, 0.7057], ["O", 0.9379, 0.3272, 0.8577], ["O", 0.7598, 0.6443, 0.8783], ["P", 0.0821, 0.772, 0.7646], ["O", 0.6068, 0.7625, 0.6497], ["Hf", 0.4776, 0.2577, 0.8846], ["Hf", 0.3328, 0.0323, 0.7574], ["O", 0.3427, 0.6339, 0.6463], ["O", 0.2021, 0.3641, 0.8831], ["Hf", 0.0117, 0.2219, 0.875], ["O", 0.0826, 0.2578, 0.8241], ["Hf", 0.1116, 0.674, 0.9323], ["O", 0.3456, 0.7071, 0.7414], ["O", 0.5642, 0.2461, 0.7552], ["O", 0.125, 0.8033, 0.6463], ["P", 0.5271, 0.2645, 0.6676], ["P", 0.5853, 0.9549, 0.7898], ["Hf", 0.3939, 0.4201, 0.7165], ["O", 0.546, 0.4624, 0.7442], ["P", 0.436, 0.9841, 0.9283], ["O", 0.2875, 0.8883, 0.9201], ["Hf", 0.8229, 0.5584, 0.8044], ["O", 0.6655, 0.0672, 0.8131], ["O", 0.6728, 0.3665, 0.9623], ["O", 0.9294, 0.6073, 0.9069], ["O", 0.3656, 0.129, 0.7964], ["O", 0.6283, 0.8205, 0.9601], ["O", 0.1217, 0.9025, 0.7461], ["O", 0.3644, 0.7161, 0.9605], ["O", 0.0374, 0.5174, 0.9596], ["O", 0.7066, 0.624, 0.8277], ["O", 0.7881, 0.352, 0.8077], ["Hf", 0.9872, 0.3952, 0.8167], ["O", 0.5046, 0.1162, 0.9095], ["O", 0.967, 0.3204, 0.7687], ["O", 0.4828, 0.8105, 0.8019], ["O", 0.5431, 0.9816, 0.6467], ["O", 0.591, 0.4, 0.7955], ["O", 0.7256, 0.3973, 0.8794], ["O", 0.842, 0.1172, 0.7091], ["O", 0.2844, 0.141, 0.8726], ["O", 0.4742, 0.5016, 0.6439], ["O", 0.6821, 0.9626, 0.7652], ["O", 0.1248, 0.1747, 0.9295], ["O", 0.7756, 0.499, 0.7603], ["O", 0.2694, 0.8723, 0.8402], ["P", 0.1457, 0.1331, 0.7202], ["P", 0.9936, 0.6729, 0.6581], ["O", 0.496, 0.0163, 0.7773], ["O", 0.6669, 0.496, 0.9198], ["O", 0.1953, 0.2683, 0.7002], ["O", 0.2635, 0.3654, 0.9627], ["O", 0.8979, 0.0941, 0.9117], ["P", 0.3863, 0.8111, 0.7167], ["Hf", 0.6522, 0.0546, 0.6815], ["Hf", 0.1446, 0.5476, 0.676], ["O", 0.0018, 0.5405, 0.6438], ["O", 0.1231, 0.3635, 0.6515], ["O", 0.2914, 0.1612, 0.7302], ["O", 0.0453, 0.0233, 0.6996], ["O", 0.5514, 0.6747, 0.862], ["O", 0.2841, 0.4409, 0.7461], ["P", 0.9655, 0.1037, 0.941], ["O", 0.5168, 0.8968, 0.9224], ["O", 0.1193, 0.8016, 0.9629], ["O", 0.5006, 0.1777, 0.8452], ["P", 0.6739, 0.5008, 0.9535], ["P", 0.4968, 0.766, 0.9412], ["P", 0.474, 0.6266, 0.6581], ["O", 0.5757, 0.1815, 0.6868], ["O", 0.9564, 0.7406, 0.7837], ["O", 0.0647, 0.6432, 0.749], ["O", 0.9973, 0.5812, 0.823]]}, "structure_after_r2scan": {"lattice_angstrom": [[9.567, 5.524, 0.0], [-9.567, 5.524, 0.0], [0.0, 0.0, 46.07]], "sites_fractional": [["Ga", 0.9954, 0.4959, 0.6047], ["Ga", 0.1625, 0.8311, 0.6075], ["Ga", 0.9981, 0.0023, 0.6091], ["Ga", 0.1605, 0.334, 0.6123], ["Ga", 0.3314, 0.6621, 0.606], ["Ga", 0.3387, 0.1656, 0.6103], ["Ga", 0.495, 0.4944, 0.6046], ["Ga", 0.6568, 0.8247, 0.6102], ["Ga", 0.5002, 0.9955, 0.6101], ["Ga", 0.6646, 0.3334, 0.6079], ["Ga", 0.832, 0.6661, 0.6078], ["Ga", 0.8257, 0.1602, 0.6122], ["N", 0.1662, 0.6651, 0.594], ["N", 0.3324, 0.9959, 0.596], ["N", 0.172, 0.1711, 0.597], ["N", 0.3248, 0.4927, 0.5936], ["N", 0.4966, 0.8281, 0.5942], ["N", 0.498, 0.33, 0.5937], ["N", 0.6657, 0.6645, 0.5948], ["N", 0.8234, 0.9934, 0.5964], ["N", 0.665, 0.1661, 0.5957], ["N", 0.8296, 0.4992, 0.5937], ["N", 0.9974, 0.8355, 0.5946], ["N", 0.9926, 0.3257, 0.5956], ["Ga", 0.1674, 0.6672, 0.5518], ["Ga", 0.334, 1.0, 0.5532], ["Ga", 0.1685, 0.1686, 0.5539], ["Ga", 0.3307, 0.498, 0.552], ["Ga", 0.5004, 0.8333, 0.5524], ["Ga", 0.4995, 0.332, 0.552], ["Ga", 0.6674, 0.6677, 0.5524], ["Ga", 0.8313, 0.9992, 0.5536], ["Ga", 0.6673, 0.1665, 0.5534], ["Ga", 0.832, 0.4997, 0.5519], ["Ga", 0.9996, 0.8343, 0.5525], ["Ga", 0.999, 0.3306, 0.553], ["N", 0.0, 0.5, 0.5387], ["N", 0.1667, 0.8333, 0.5387], ["N", 0.0, 0.0, 0.5387], ["N", 0.1667, 0.3333, 0.5387], ["N", 0.3333, 0.6667, 0.5387], ["N", 0.3333, 0.1667, 0.5387], ["N", 0.5, 0.5, 0.5387], ["N", 0.6667, 0.8333, 0.5387], ["N", 0.5, 0.0, 0.5387], ["N", 0.6667, 0.3333, 0.5387], ["N", 0.8333, 0.6667, 0.5387], ["N", 0.8333, 0.1667, 0.5387], ["Ga", 0.0, 0.5, 0.4963], ["Ga", 0.1667, 0.8333, 0.4963], ["Ga", 0.0, 0.0, 0.4963], ["Ga", 0.1667, 0.3333, 0.4963], ["Ga", 0.3333, 0.6667, 0.4963], ["Ga", 0.3333, 0.1667, 0.4963], ["Ga", 0.5, 0.5, 0.4963], ["Ga", 0.6667, 0.8333, 0.4963], ["Ga", 0.5, 0.0, 0.4963], ["Ga", 0.6667, 0.3333, 0.4963], ["Ga", 0.8333, 0.6667, 0.4963], ["Ga", 0.8333, 0.1667, 0.4963], ["N", 0.1667, 0.6667, 0.4824], ["N", 0.3333, 1.0, 0.4824], ["N", 0.1667, 0.1667, 0.4824], ["N", 0.3333, 0.5, 0.4824], ["N", 0.5, 0.8333, 0.4824], ["N", 0.5, 0.3333, 0.4824], ["N", 0.6667, 0.6667, 0.4824], ["N", 0.8333, 1.0, 0.4824], ["N", 0.6667, 0.1667, 0.4824], ["N", 0.8333, 0.5, 0.4824], ["N", 0.0, 0.8333, 0.4824], ["N", 1.0, 0.3333, 0.4824], ["Ga", 0.1667, 0.6667, 0.4399], ["Ga", 0.3333, 1.0, 0.4399], ["Ga", 0.1667, 0.1667, 0.4399], ["Ga", 0.3333, 0.5, 0.4399], ["Ga", 0.5, 0.8333, 0.4399], ["Ga", 0.5, 0.3333, 0.4399], ["Ga", 0.6667, 0.6667, 0.4399], ["Ga", 0.8333, 1.0, 0.4399], ["Ga", 0.6667, 0.1667, 0.4399], ["Ga", 0.8333, 0.5, 0.4399], ["Ga", 0.0, 0.8333, 0.4399], ["Ga", 1.0, 0.3333, 0.4399], ["N", 0.0, 0.5, 0.426], ["N", 0.1667, 0.8333, 0.426], ["N", 0.0, 0.0, 0.426], ["N", 0.1667, 0.3333, 0.426], ["N", 0.3333, 0.6667, 0.426], ["N", 0.3333, 0.1667, 0.426], ["N", 0.5, 0.5, 0.426], ["N", 0.6667, 0.8333, 0.426], ["N", 0.5, 0.0, 0.426], ["N", 0.6667, 0.3333, 0.426], ["N", 0.8333, 0.6667, 0.426], ["N", 0.8333, 0.1667, 0.426], ["Ga", 0.0, 0.5, 0.3835], ["Ga", 0.1667, 0.8333, 0.3835], ["Ga", 0.0, 0.0, 0.3835], ["Ga", 0.1667, 0.3333, 0.3835], ["Ga", 0.3333, 0.6667, 0.3835], ["Ga", 0.3333, 0.1667, 0.3835], ["Ga", 0.5, 0.5, 0.3835], ["Ga", 0.6667, 0.8333, 0.3835], ["Ga", 0.5, 0.0, 0.3835], ["Ga", 0.6667, 0.3333, 0.3835], ["Ga", 0.8333, 0.6667, 0.3835], ["Ga", 0.8333, 0.1667, 0.3835], ["N", 0.1667, 0.6667, 0.3696], ["N", 0.3333, 1.0, 0.3696], ["N", 0.1667, 0.1667, 0.3696], ["N", 0.3333, 0.5, 0.3696], ["N", 0.5, 0.8333, 0.3696], ["N", 0.5, 0.3333, 0.3696], ["N", 0.6667, 0.6667, 0.3696], ["N", 0.8333, 1.0, 0.3696], ["N", 0.6667, 0.1667, 0.3696], ["N", 0.8333, 0.5, 0.3696], ["N", 0.0, 0.8333, 0.3696], ["N", 1.0, 0.3333, 0.3696], ["H", 0.3333, 1.0, 0.3475], ["H", 0.1667, 0.1667, 0.3475], ["H", 0.3333, 0.5, 0.3475], ["H", 0.5, 0.8333, 0.3475], ["H", 0.6667, 0.6667, 0.3475], ["H", 0.6667, 0.1667, 0.3475], ["H", 0.8333, 0.5, 0.3475], ["H", 0.0, 0.8333, 0.3475], ["H", 1.0, 0.3333, 0.3475], ["Ga", 0.0099, 0.5072, 0.9984], ["Ga", 0.1664, 0.8329, 0.9998], ["Ga", 0.9964, 0.9965, 0.999], ["Ga", 0.1743, 0.338, 0.9987], ["Ga", 0.3372, 0.6733, 0.0008], ["Ga", 0.3319, 0.165, 0.0015], ["Ga", 0.5029, 0.5018, 0.0025], ["Ga", 0.6644, 0.8323, 0.0007], ["Ga", 0.4993, 0.0026, 0.9997], ["Ga", 0.672, 0.3379, 0.0007], ["Ga", 0.8397, 0.6705, 0.0028], ["Ga", 0.8509, 0.1733, 0.9992], ["N", 0.1728, 0.6704, 0.015], ["N", 0.3337, 0.0009, 0.0143], ["N", 0.1629, 0.1656, 0.0133], ["N", 0.338, 0.5061, 0.014], ["N", 0.503, 0.84, 0.0145], ["N", 0.5008, 0.3317, 0.0146], ["N", 0.6699, 0.6705, 0.0153], ["N", 0.832, 0.9995, 0.0133], ["N", 0.6757, 0.1698, 0.011], ["N", 0.8404, 0.502, 0.0145], ["N", 0.0017, 0.8383, 0.0147], ["N", 0.0095, 0.34, 0.0139], ["Ga", 0.1671, 0.6668, 0.0564], ["Ga", 0.3328, 0.9993, 0.0563], ["Ga", 0.1653, 0.1665, 0.0559], ["Ga", 0.3332, 0.5009, 0.0563], ["Ga", 0.5, 0.8341, 0.0565], ["Ga", 0.5, 0.3328, 0.0567], ["Ga", 0.6673, 0.6677, 0.057], ["Ga", 0.8332, 0.9999, 0.0559], ["Ga", 0.6683, 0.1669, 0.0553], ["Ga", 0.8352, 0.5002, 0.0564], ["Ga", 0.0008, 0.8347, 0.0566], ["Ga", 0.0018, 0.3351, 0.0559], ["N", 0.0, 0.5, 0.0703], ["N", 0.1667, 0.8333, 0.0703], ["N", 0.0, 0.0, 0.0703], ["N", 0.1667, 0.3333, 0.0703], ["N", 0.3333, 0.6667, 0.0703], ["N", 0.3333, 0.1667, 0.0703], ["N", 0.5, 0.5, 0.0703], ["N", 0.6667, 0.8333, 0.0703], ["N", 0.5, 0.0, 0.0703], ["N", 0.6667, 0.3333, 0.0703], ["N", 0.8333, 0.6667, 0.0703], ["N", 0.8333, 0.1667, 0.0703], ["Ga", 0.0, 0.5, 0.1127], ["Ga", 0.1667, 0.8333, 0.1127], ["Ga", 0.0, 0.0, 0.1127], ["Ga", 0.1667, 0.3333, 0.1127], ["Ga", 0.3333, 0.6667, 0.1127], ["Ga", 0.3333, 0.1667, 0.1127], ["Ga", 0.5, 0.5, 0.1127], ["Ga", 0.6667, 0.8333, 0.1127], ["Ga", 0.5, 0.0, 0.1127], ["Ga", 0.6667, 0.3333, 0.1127], ["Ga", 0.8333, 0.6667, 0.1127], ["Ga", 0.8333, 0.1667, 0.1127], ["N", 0.1667, 0.6667, 0.1266], ["N", 0.3333, 1.0, 0.1266], ["N", 0.1667, 0.1667, 0.1266], ["N", 0.3333, 0.5, 0.1266], ["N", 0.5, 0.8333, 0.1266], ["N", 0.5, 0.3333, 0.1266], ["N", 0.6667, 0.6667, 0.1266], ["N", 0.8333, 1.0, 0.1266], ["N", 0.6667, 0.1667, 0.1266], ["N", 0.8333, 0.5, 0.1266], ["N", 0.0, 0.8333, 0.1266], ["N", 1.0, 0.3333, 0.1266], ["Ga", 0.1667, 0.6667, 0.1691], ["Ga", 0.3333, 1.0, 0.1691], ["Ga", 0.1667, 0.1667, 0.1691], ["Ga", 0.3333, 0.5, 0.1691], ["Ga", 0.5, 0.8333, 0.1691], ["Ga", 0.5, 0.3333, 0.1691], ["Ga", 0.6667, 0.6667, 0.1691], ["Ga", 0.8333, 1.0, 0.1691], ["Ga", 0.6667, 0.1667, 0.1691], ["Ga", 0.8333, 0.5, 0.1691], ["Ga", 0.0, 0.8333, 0.1691], ["Ga", 1.0, 0.3333, 0.1691], ["N", 0.0, 0.5, 0.183], ["N", 0.1667, 0.8333, 0.183], ["N", 0.0, 0.0, 0.183], ["N", 0.1667, 0.3333, 0.183], ["N", 0.3333, 0.6667, 0.183], ["N", 0.3333, 0.1667, 0.183], ["N", 0.5, 0.5, 0.183], ["N", 0.6667, 0.8333, 0.183], ["N", 0.5, 0.0, 0.183], ["N", 0.6667, 0.3333, 0.183], ["N", 0.8333, 0.6667, 0.183], ["N", 0.8333, 0.1667, 0.183], ["Ga", 0.0, 0.5, 0.2255], ["Ga", 0.1667, 0.8333, 0.2255], ["Ga", 0.0, 0.0, 0.2255], ["Ga", 0.1667, 0.3333, 0.2255], ["Ga", 0.3333, 0.6667, 0.2255], ["Ga", 0.3333, 0.1667, 0.2255], ["Ga", 0.5, 0.5, 0.2255], ["Ga", 0.6667, 0.8333, 0.2255], ["Ga", 0.5, 0.0, 0.2255], ["Ga", 0.6667, 0.3333, 0.2255], ["Ga", 0.8333, 0.6667, 0.2255], ["Ga", 0.8333, 0.1667, 0.2255], ["N", 0.1667, 0.6667, 0.2394], ["N", 0.3333, 1.0, 0.2394], ["N", 0.1667, 0.1667, 0.2394], ["N", 0.3333, 0.5, 0.2394], ["N", 0.5, 0.8333, 0.2394], ["N", 0.5, 0.3333, 0.2394], ["N", 0.6667, 0.6667, 0.2394], ["N", 0.8333, 1.0, 0.2394], ["N", 0.6667, 0.1667, 0.2394], ["N", 0.8333, 0.5, 0.2394], ["N", 0.0, 0.8333, 0.2394], ["N", 1.0, 0.3333, 0.2394], ["H", 0.3333, 1.0, 0.2615], ["H", 0.1667, 0.1667, 0.2615], ["H", 0.3333, 0.5, 0.2615], ["H", 0.5, 0.8333, 0.2615], ["H", 0.6667, 0.6667, 0.2615], ["H", 0.6667, 0.1667, 0.2615], ["H", 0.8333, 0.5, 0.2615], ["H", 0.0, 0.8333, 0.2615], ["H", 1.0, 0.3333, 0.2615], ["O", 0.0822, 0.4306, 0.7096], ["O", 0.9316, 0.0362, 0.8505], ["Hf", 0.1591, 0.5032, 0.7516], ["Hf", 0.2754, 0.0379, 0.8358], ["O", 0.5381, 0.4191, 0.8586], ["Hf", 0.2658, 0.7133, 0.8182], ["O", 0.9535, 0.9762, 0.9581], ["O", 0.2948, 0.6174, 0.8491], ["O", 0.2266, 0.8345, 0.783], ["O", 0.9086, 0.0452, 0.7948], ["O", 0.0674, 0.1333, 0.747], ["P", 0.6356, 0.5762, 0.8541], ["O", 0.2232, 0.6035, 0.9078], ["O", 0.0107, 0.6355, 0.6892], ["O", 0.8249, 0.1535, 0.6529], ["O", 0.4729, 0.0182, 0.9606], ["O", 0.0013, 0.0474, 0.6464], ["O", 0.4942, 0.3445, 0.6876], ["O", 0.4888, 0.6534, 0.9201], ["P", 0.7858, 0.5197, 0.8972], ["O", 0.1782, 0.5263, 0.7945], ["O", 0.3099, 0.1557, 0.9616], ["O", 0.3921, 0.3146, 0.9191], ["O", 0.4007, 0.1627, 0.6483], ["O", 0.1038, 0.0275, 0.8172], ["Hf", 0.9992, 0.167, 0.6756], ["O", 0.548, 0.5129, 0.9635], ["Hf", 0.5829, 0.1946, 0.807], ["Hf", 0.8816, 0.1159, 0.7553], ["P", 0.005, 0.085, 0.8208], ["O", 0.957, 0.1998, 0.9632], ["O", 0.3775, 0.9316, 0.7254], ["O", 0.813, 0.6453, 0.9632], ["Hf", 0.3411, 0.5592, 0.885], ["O", 0.6544, 0.3514, 0.6475], ["O", 0.8602, 0.6632, 0.6482], ["O", 0.2871, 0.7266, 0.692], ["O", 0.444, 0.5841, 0.6906], ["P", 0.6201, 0.3921, 0.761], ["P", 0.2863, 0.2577, 0.9433], ["O", 0.541, 0.869, 0.7051], ["O", 0.9482, 0.331, 0.8576], ["O", 0.7768, 0.6157, 0.8733], ["P", 0.0897, 0.7714, 0.7639], ["O", 0.6061, 0.7575, 0.6501], ["Hf", 0.4769, 0.242, 0.8843], ["Hf", 0.3407, 0.0333, 0.7573], ["O", 0.3422, 0.6299, 0.6467], ["O", 0.2096, 0.3581, 0.882], ["Hf", 0.0175, 0.2203, 0.8743], ["O", 0.0826, 0.2477, 0.8246], ["Hf", 0.1174, 0.6645, 0.9325], ["O", 0.3518, 0.6994, 0.7415], ["O", 0.5607, 0.2377, 0.7533], ["O", 0.1249, 0.7966, 0.6468], ["P", 0.5291, 0.259, 0.6675], ["P", 0.5838, 0.9479, 0.7906], ["Hf", 0.3955, 0.4121, 0.7167], ["O", 0.5511, 0.4591, 0.7439], ["P", 0.4369, 0.9737, 0.9288], ["O", 0.2885, 0.8753, 0.9208], ["Hf", 0.8306, 0.5539, 0.8022], ["O", 0.6674, 0.0597, 0.8138], ["O", 0.6776, 0.3794, 0.961], ["O", 0.9325, 0.5918, 0.9085], ["O", 0.3689, 0.1251, 0.797], ["O", 0.6319, 0.818, 0.9607], ["O", 0.1295, 0.9009, 0.7452], ["O", 0.3683, 0.7103, 0.9606], ["O", 0.0458, 0.5105, 0.9604], ["O", 0.7111, 0.6177, 0.8248], ["O", 0.7912, 0.3483, 0.8093], ["Hf", 0.9897, 0.385, 0.8158], ["O", 0.5019, 0.1043, 0.91], ["O", 0.9653, 0.3092, 0.7691], ["O", 0.4754, 0.8065, 0.8025], ["O", 0.5434, 0.9765, 0.6468], ["O", 0.5955, 0.3919, 0.7944], ["O", 0.7155, 0.369, 0.8891], ["O", 0.8418, 0.1096, 0.709], ["O", 0.2824, 0.1297, 0.8727], ["O", 0.4733, 0.4966, 0.6441], ["O", 0.6794, 0.9532, 0.7659], ["O", 0.135, 0.1724, 0.9293], ["O", 0.7789, 0.4851, 0.7589], ["O", 0.2563, 0.8581, 0.8416], ["P", 0.1468, 0.1285, 0.7203], ["P", 0.9929, 0.6665, 0.6585], ["O", 0.5019, 0.0174, 0.7779], ["O", 0.6803, 0.5295, 0.9198], ["O", 0.1942, 0.263, 0.7002], ["O", 0.272, 0.363, 0.9626], ["O", 0.9069, 0.0983, 0.9125], ["P", 0.3897, 0.8041, 0.717], ["Hf", 0.6531, 0.0479, 0.6815], ["Hf", 0.1445, 0.5421, 0.6765], ["O", 0.9998, 0.5336, 0.6442], ["O", 0.1227, 0.357, 0.6518], ["O", 0.2943, 0.1615, 0.7304], ["O", 0.0484, 0.0172, 0.6999], ["O", 0.5622, 0.6512, 0.8638], ["O", 0.2861, 0.4302, 0.7466], ["P", 0.9775, 0.1059, 0.9412], ["O", 0.521, 0.8913, 0.9227], ["O", 0.1194, 0.7903, 0.9632], ["O", 0.4998, 0.1574, 0.8459], ["P", 0.6798, 0.5158, 0.9533], ["P", 0.5013, 0.7607, 0.9414], ["P", 0.4729, 0.6213, 0.6584], ["O", 0.5764, 0.1746, 0.6866], ["O", 0.9595, 0.7368, 0.7818], ["O", 0.0749, 0.641, 0.7495], ["O", 0.0112, 0.58, 0.8199]]}, "definitions": "The barrier for holes is the channel's valence edge less the insulator's, and that for electrons is the insulator's conduction edge less the channel's. By our own rule, the glass's valence edge passes over one filled level for every 20 anions, which in oxides usually puts it 0.2 to 0.7 eV under the highest, and with nitrogen can put it further. Its conduction edge passes over up to as many empty levels that are spread over fewer than ten atoms.", "run_times": ["r²SCAN and HSE06 on the channel's crystal (4 atoms): 11 s on 16 vCPUs (Intel Xeon).", "melt, quench and vibrations of the glass with PET-MAD, 6 runs (104 atoms): 1,494 to 1,848 s each on 4 vCPUs (AMD EPYC).", "r²SCAN relaxation of the glass in the DFT code, 6 runs (104 atoms): 165 to 645 s each on 16 vCPUs (AMD EPYC, Intel Xeon).", "levels of the glass in the DFT code, once with HSE06 and twice with dielectric-dependent PBE0, 6 runs (104 atoms): 415 to 674 s each on 16 vCPUs (AMD EPYC, Intel Xeon).", "melt and quench of the insulator on the channel with PET-MAD, 10 runs (281 atoms): 1,276 to 2,698 s each on 16 vCPUs (AMD EPYC).", "r²SCAN relaxation of the stack in the DFT code, 10 runs (371 atoms): 486 to 1,045 s each on 16 vCPUs (AMD EPYC, Intel Xeon)."]}